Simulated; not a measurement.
{"formula": "TlPa2S5", "space_group": "I4/mcm", "property": "electric field gradients and quadrupole couplings", "method": {"name": "r²SCAN+rVV10", "program": "dft", "known_error": "In our tests on 74 crystals, none a known magnet or with a U, 83 quadrupole couplings lay typically 10% from the measured ones, but small ones can be far off, and in four salts with nearly degenerate d orbitals Fe's Mössbauer splittings were mostly 1.6 to 3 times too large."}, "notes": ["The gradients are for atoms at rest. Vzz is the tensor's principal value of largest size. A coupling is the size of eQVzz/h, for the isotope's tabulated quadrupole moment Q (Stone, IAEA, INDC(NDS)-0833, 2021). A site's number counts its element's sites in the structure's order.", "Spin–orbit coupling is left out, which can move the gradients at and beside Tl and Pa. In our tests it moved some heavy elements' by next to nothing, and Bi's in Bi₂Se₃ by over half.", "We haven't compared a gradient at Tl with measurement, so the known error doesn't cover it.", "The gradients are those of the magnetic state, whose order, uneven filling of the orbitals or slight distortion can give a site a gradient or an asymmetry that the structure's symmetry forbids. Where it makes a site's atoms differ, the largest is given. An NQR line leaves out the hyperfine field of that order, which would split it.", "The remaining notes are on the crystal's structure and ground state.", "Few compounds of Pa have been made, so a missing competing phase is likelier than usual.", "A partly filled 5f shell has several states in r²SCAN, and a calculation can end in one that is up to 0.1 eV per atom above the lowest, with another gap and another ranking of the magnetic orders.", "r²SCAN puts the filled 5f levels of protactinium too high and the empty ones too low, so the real gap may be much wider than r²SCAN's.", "With spin–orbit coupling a gap in r²SCAN+rVV10 is usually too narrow, so it needn't be nearer the real one than the gap without.", "r²SCAN+rVV10 can choose the wrong magnetic order, or give one to a crystal that really has none."], "caution": "Some of these results are doubtful; see the notes after them.", "structure": {"cell": {"a": 7.529, "c": 13.556}, "sites": [["Tl", "4a", 0, 0, 0.25], ["Pa", "8h", 0.1591, 0.6591, 0], ["S", "4c", 0, 0, 0], ["S", "16l", 0.1457, 0.6457, 0.3758]], "relaxed_in": "r²SCAN+rVV10", "starting_structure": "a guess, made by putting other elements into another crystal's structure, and relaxing or resizing it with learned potentials"}, "values": {"sites": {"Tl": {"Vzz_1e21_V_per_m2": -1.69, "asymmetry": 0.0}, "Pa": {"Vzz_1e21_V_per_m2": null}, "S1": {"Vzz_1e21_V_per_m2": -3.84, "asymmetry": 0.0, "Vzz_axis": "along c", "isotope": "33S", "quadrupole_coupling_size_MHz": 6.44, "highest_NQR_line_MHz": 3.22}, "S2": {"Vzz_1e21_V_per_m2": -2.94, "asymmetry": 0.98, "isotope": "33S", "quadrupole_coupling_size_MHz": 4.93, "highest_NQR_line_MHz": 2.83}}}, "ground_state": {"method": "r²SCAN+rVV10", "program": "dft", "energy_above_hull_meV_per_atom": 0, "magnetic_order": "ferromagnetic", "kind_of_order_is_decided_in_this_method": false}, "notes_on_the_results": {"notes": ["In 10²¹ V/m², Vzz comes out as −29.1 (asymmetry 0.24) at Pa. That isn't given as a value, since the f shell may be partly filled, and this calculation can't be relied on for which of its orbitals are filled.", "By Löwdin's projections, S1's p orbital along the axis of Vzz holds 1.57 electrons, and the two across it 1.44 each on average; S2's p orbital along the axis of Vzz holds 1.49 electrons, and the two across it 1.47 each on average. These counts move charge from anions to cations, so they compare only between sites with like neighbours, and to about 0.03 electron. In our tests an imbalance of under 0.2 electron followed the gradient poorly.", "Where the asymmetry is near 1, Vzz's sign and axis say little.", "The remaining notes are on the crystal's structure and ground state.", "The ground state's moments on protactinium are the spins alone, without the orbital moments that spin–orbit coupling brings. The real moments on protactinium, and their order, may be quite different, or they may vanish.", "The magnetic order is undecided, since the lowest states are too close to rank with confidence.", "The gap depends on the order: in r²SCAN+rVV10 and on the same k-points, another state, with opposed spins and no net moment, has a gap that is 0.07 eV wider."]}, "run_times": {"this_property": ["r²SCAN+rVV10 single point with electric field gradients (16 atoms, 128 k-points, spin-polarised): 42 s on 16 vCPUs (Intel Xeon).", "r²SCAN+rVV10 single point (16 atoms, 128 k-points, spin-polarised): 50 s on 16 vCPUs (Intel Xeon).", "Together these used 25 vCPU-minutes."]}}